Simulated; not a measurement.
{"formula": "HgSe", "space_group": "F-43m", "property": "the optical frequencies, with the atoms that move in each", "method": {"name": "lattice dynamics at Γ, starting from the crystal as relaxed in revPBE", "program": "our DFT code", "run_in": "revPBE", "as_run": ["Our DFT code calculated the vibrations at Γ by perturbation theory in revPBE, for the relaxed crystal."], "in_general": "The harmonic frequencies at the zone centre of the primitive cell are calculated in the ground state's own method and magnetic order, for a metal or an insulator. They leave out the longitudinal shift, anharmonicity and the rest of the zone, so they can't show that a crystal is stable. Against 15 or more crystals' measurements, r²SCAN's and HSE06's highest frequency was typically 2 or 3% off, more if soft. Our DFT code gives the force constants, or VASP the forces on displaced atoms, from which our own scripts take them. The scripts impose the crystal's symmetry and the acoustic sum rule, and find the modes."}, "notes": ["Our DFT code calculated the vibrations at Γ by perturbation theory in revPBE, for the relaxed crystal."], "structure": {"cell": {"a": 6.328}, "sites": [["Hg", "4a", 0, 0, 0], ["Se", "4c", 0.25, 0.25, 0.25]], "relaxed_in": "revPBE", "starting_structure": "a measured one from the Crystallography Open Database"}, "values": {"lowest_optical_vibration_at_Γ_in_cm⁻¹": 101, "highest_vibration_at_Γ_without_the_longitudinal_shift_in_cm⁻¹": 101}, "notes_on_the_results": {"notes": ["Optical vibrations at Γ in cm⁻¹: 101 (×3). Its kinetic energy is 72% Se and 28% Hg.", "Each element's frequency in cm⁻¹, if one of its atoms moved in every primitive cell, all in step, with the other atoms held, as a root mean square over sites and directions: Hg 54 and Se 86. The root mean square of all the frequencies at Γ, with the three acoustic ones as zero, is 72 cm⁻¹."]}, "run_times": {"this_calculation": ["Our DFT code, revPBE DFPT Γ-point phonons with their ground state (2 atoms, 15×15×15 k-mesh): 27 s on 4 vCPUs (Intel Xeon)."]}}